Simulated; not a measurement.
{"formula": "VPd2Cu2", "space_group": "C2/m", "property": "electric field gradients and quadrupole couplings", "method": {"name": "r²SCAN", "program": "our DFT code", "known_error": "In our tests on 74 crystals, none a known magnet or with a U, 83 quadrupole couplings lay typically 10% from the measured ones, but small ones can be far off, and in four salts with nearly degenerate d orbitals Fe's Mössbauer splittings were mostly 1.6 to 3 times too large."}, "notes": ["The gradients are for atoms at rest. Vzz is the tensor's principal value of largest size. A coupling is the size of eQVzz/h, for the isotope's tabulated quadrupole moment Q (Stone, IAEA, INDC(NDS)-0833, 2021).", "The gradient at Pd is what is left of large parts that cancel. In our repeats of gradients over 0.3 × 10²¹ V/m² that passed our other checks, our DFT code's and VASP's sizes differed by over a quarter at 3 of 36 sites of Pd and 12 of 55 of Pt.", "The gradients are those of the magnetic state, whose order, uneven filling of the orbitals or slight distortion can give a site a gradient or an asymmetry that the structure's symmetry forbids. Where it makes a site's atoms differ, the largest is given. An NQR line leaves out the hyperfine field of that order, which would split it."], "caution": "Some of these results are doubtful; see the notes after them.", "values": {"sites": {"V": {"Vzz_1e21_V_per_m2": -2.69, "asymmetry": 0.58, "isotope": "51V", "quadrupole_coupling_size_MHz": 3.39, "highest_NQR_line_MHz": 0.701}, "Pd": {"Vzz_1e21_V_per_m2": -5.08, "asymmetry": 0.07, "isotope": "105Pd", "quadrupole_coupling_size_MHz": 81.1, "highest_NQR_line_MHz": 24.3}, "Cu": {"Vzz_1e21_V_per_m2": -1.58, "asymmetry": 0.59, "Vzz_axis": "along its bonds to Cu and Pd", "isotope": "63Cu", "quadrupole_coupling_size_MHz": 8.4, "highest_NQR_line_MHz": 4.44}}}, "structure": {"cell": {"a": 8.404, "b": 3.694, "c": 5.919, "beta": 133.55}, "sites": [["V", "2a", 0, 0, 0], ["Pd", "4i", 0.4064, 0, 0.1991], ["Cu", "4i", 0.1989, 0, 0.5926]], "relaxed_in": "r²SCAN", "starting_structure": "a calculated one from the Alexandria database"}, "ground_state": {"method": "r²SCAN", "program": "our DFT code", "energy_above_hull_meV_per_atom": 41, "magnetic_order": "antiferromagnetic"}, "notes_on_the_results": {"notes": ["By Löwdin's projections, Cu's d orbitals hold 9.73 electrons, and dxy + dx²−y² − (dxz + dyz)/2 − dz² is −0.03, with z along the axis of Vzz. These counts move charge from anions to cations, so they compare only between sites with like neighbours, and to about 0.03 electron. A positive imbalance makes Vzz more positive, but uneven p orbitals, which aren't counted, often outweigh it.", "At V and Pd, a coarser mesh of k-points may change the gradient by up to a quarter, or by 0.04 × 10²¹ V/m² where it is small.", "The remaining notes are on the crystal's structure and ground state.", "Only some starts reach its moments, and DFT often gives such a metal moments that the real one lacks, so this one's may not be real."]}, "run_times": {"this_property": ["Our DFT code, r²SCAN single point with electric field gradients, 2 runs (20 atoms, spin-polarised): 99 s (320 k-points) and 3.2 min (756 k-points) on 16 vCPUs (AMD EPYC).", "Our DFT code, r²SCAN single point (20 atoms, 360 k-points, spin-polarised): 2.0 min on 16 vCPUs (AMD EPYC).", "Together these used 1.8 vCPU-hours."]}}